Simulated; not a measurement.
{"formula": "Ni3AuC", "space_group": "Pm-3m", "property": "magnetic moments under pressure", "method": {"name": "r²SCAN, from cells of slightly less and more volume with the shape and atoms relaxed, at 0 K", "program": "dft", "known_error": "In our tests of r²SCAN on three strongly magnetic metals, the net moment's fall with pressure was within 12% of the measured one in two of them, but three times too small in YFe₂, and in 29 crystals whose d ln m/d ln V was 1 or more, another meta-GGA found no magnetic order in half, and typically differed by a factor of two in the rest."}, "notes": ["The values leave out spin–orbit coupling."], "caution": "The crystal's structure or ground state is in some doubt; see the notes after the results.", "values": {"log_moment_slope_with_log_volume": 1.24, "hydrostatic_bulk_modulus_GPa": 221}, "structure": {"cell": {"a": 3.81}, "sites": [["Ni", "3c", 0, 0.5, 0.5], ["Au", "1a", 0, 0, 0], ["C", "1b", 0.5, 0.5, 0.5]], "relaxed_in": "r²SCAN", "starting_structure": "a calculated one from the Alexandria database"}, "ground_state": {"method": "r²SCAN", "program": "dft", "energy_above_hull_meV_per_atom": 114, "magnetic_order": "ferromagnetic"}, "notes_on_the_results": {"notes": ["With 2% less and more volume (steps of 0.02 in ln V), and the shape and atoms relaxed, in the same magnetic order, the pressure changes by +4.63 and −4.20 GPa, which is a bulk modulus of 221 GPa.", "The integral of the spin density's size, which is 0.19 μB per atom, changes by −2.51% when squeezed and by +2.46% when stretched, so d ln m/d ln V is 1.24. The net moment changes by −0.021 and +0.020 μB per formula unit.", "The remaining notes are on the crystal's structure and ground state.", "DFT often gives a metal weak moments that the real one lacks, so this one's may not be real."]}, "run_times": {"this_property": ["r²SCAN relaxation in a fixed cell, 3 runs (5 atoms, 1,458 k-points, spin-polarised, 1 step): 13 to 23 s each on 4 vCPUs (Intel Xeon), summing to 49 s."]}}